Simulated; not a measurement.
{"formula": "Au5InGe", "space_group": "P4/mmm", "property": "optical response and colour of a metal", "method": {"name": "r²SCAN", "program": "dft", "known_error": "In our tests on 21 metals, its reflectance near 633 nm missed the measured one by 4 percentage points in the median, but by 19 to 28 in copper, TiN and AuAl₂, and in an earlier test by 38 in VN."}, "notes": ["The spectrum is that of independent particles, without local fields or spin–orbit coupling. The free electrons' damping isn't calculated, but taken as 0.1 eV. The transitions between bands are smeared by 0.1 eV, and their lifetimes, which would smooth peaks and dips, are left out.", "A reflectance is a flat surface's at normal incidence, and the colour is that of its mirror reflection in daylight. They and ε are means over polarisations. The film is free-standing and has that mean ε, and the sunlight is AM1.5G. The sphere is far smaller than the wavelength, and a value for a range is a mean over photon energy.", "r²SCAN puts the filled d bands of Au too high, so any transitions from them begin too low, in a true metal by some tenths of an eV.", "The lowest plasmon is taken as the first energy at which ε₁ rises through zero with an ε₂ under 2, or under 5 if that zero is sharp."], "structure": {"cell": {"a": 4.368, "c": 6.903}, "sites": [["Au", "1a", 0, 0, 0], ["Au", "4i", 0, 0.5, 0.2827], ["In", "1c", 0.5, 0.5, 0], ["Ge", "1b", 0, 0, 0.5]], "relaxed_in": "r²SCAN", "starting_structure": "a calculated one from the Alexandria database"}, "values": {"unscreened_plasma_energy_of_free_electrons_eV": 7.56, "least_unscreened_plasma_energy_over_polarisations_eV": 6.82, "polarisation_of_plasmon_and_onset": "across c", "lowest_plasmon_eV": null, "interband_onset_eV": null, "reflectance_percent": {"450 nm": 62, "550 nm": 69, "633 nm": 74, "650 nm": 75}, "permittivity_at_633_nm": {"ε1": -15, "ε2": 15}, "interband_ε2": {"0.5 eV": 56, "0.75 eV": 31, "1 eV": 21, "1.25 eV": 19, "1.5 eV": 22, "2 eV": 14, "3 eV": 8.4, "5 eV": 5.1}, "plasmonic_quality_−ε1/ε2_at_633_nm": 1.0, "colour_CIELAB": {"L*": 87, "a*": 1, "b*": 6, "C*": 6}, "sunlight_absorbed_by_an_opaque_piece_percent": 25, "daylight_through_a_10_nm_film_percent": 27, "width_of_hyperbolic_range_eV": 0.0, "absorption_of_a_small_sphere_in_water_um2_per_um3": {"400 to 700 nm": 19, "700 to 1350 nm": 3.1}, "mean_interband_ε2_from_800_to_2500_nm": 27}, "ground_state": {"method": "r²SCAN", "program": "dft", "energy_above_hull_meV_per_atom": 63, "magnetic_order": "none"}, "notes_on_the_results": {"notes": ["The free electrons' plasma energy is 7.56 eV (7.9 across c and 6.8 along c). The plasmon is given for light polarised across c, where the crystal conducts best. That polarisation's ε₁ first rises through zero at 5.61 eV, but with an ε₂ of 4.8 that is too damped to count as a plasmon. With such a loss a zero counts only if its width is under a fifth of its energy, and this one's width is 4.23 eV. That polarisation has no plasmon up to 22 eV.", "For light polarised across c, the ε₂ of the transitions between bands is already over 1 at 0.3 eV, the lowest energy that is looked at, so no onset is given.", "At 633 nm, depending on the polarisation, it reflects 76% across c and 70% along c, a contrast of 6 points.", "The absorption of a small sphere of it in water has no strong, clear peak between 0.5 and 5 eV, but rises to 86 μm² per μm³ by 5 eV. The sphere's plasmon needs ε₁ near −3.5 and a small ε₂.", "From 5.61 eV to 5.82 eV, ε₁ is negative for one polarisation and positive for another. But to count as hyperbolic it has to be larger in size than ε₂ in both, and no such range is 0.05 eV wide. Within that stretch it comes nearest at 5.72 eV, where ε is 0.15 + 5.1i across c and −0.35 + 4.1i along c."]}, "run_times": {"this_property": ["r²SCAN single point with independent-particle optics (7 atoms, 490 k-points, 245-point k-mesh for the optics, 102 bands, k·p interpolation between the k-points): 59 s on 4 vCPUs (AMD EPYC)."]}}